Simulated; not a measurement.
{"formula": "LaAcPd2P2", "space_group": "P-3m1", "property": "band gap", "method": {"name": "HSE06, without phonons or spin–orbit coupling, but for the values that name the coupling", "program": "dft", "known_error": "In our tests HSE06 closed several narrow gaps, of up to 0.3 eV, and an optical one of 0.75 eV. A zero can also be false where the real crystal has a lower symmetry."}, "structure": {"cell": {"a": 4.32, "c": 8.153}, "sites": [["La", "1a", 0, 0, 0], ["Ac", "1b", 0, 0, 0.5], ["Pd", "2d", "1/3", "2/3", 0.2432], ["P", "2d", "1/3", "2/3", 0.7594]], "relaxed_in": "r²SCAN", "starting_structure": "a calculated one from the Alexandria database"}, "values": {"band_gap_eV": 0.0, "band_gap_with_spin_orbit_eV": 0.0}, "ground_state": {"method": "r²SCAN", "program": "dft", "energy_above_hull_meV_per_atom": 1, "band_gap_eV": 0.0, "band_gap_with_spin_orbit_eV": 0.0, "magnetic_order": "none"}, "notes_on_the_results": {"notes": ["The valence and conduction bands overlap, by at least 0.56 eV.", "When HSE06 is made self-consistent with spin–orbit coupling, any gap is still under 0.05 eV."]}, "run_times": {"this_property": ["HSE06 single point with band energies (6 atoms, 196 k-points, bands at 2 k-points): 46 s on 16 vCPUs (Intel Xeon).", "HSE06+SOC single point with band energies (6 atoms, 196 k-points, bands at 1 k-point): 2.4 h on 32 vCPUs (Intel Xeon).", "Together these used 76 vCPU-hours."]}}